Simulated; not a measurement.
{"formula": "Lu3ScO6", "space_group": "R-3", "property": "point defect", "of": {"defect": "O vacancy", "site": ["O", "18f", 0.0258, 0.2112, 0.4024]}, "method": {"name": "HSE06 supercell at one k-point, with the atoms held where r²SCAN left them after a search in PBEsol, and corrected for its size", "program": "VASP 6.6.1, with our DFT code for the band gap and the permittivities, and pydefect 0.10.1 for the correction", "known_error": "Seven anion vacancies' levels were 0.5 eV from measured ones on average."}, "notes": ["VASP then ran HSE06 on six of the defect's structures and on the perfect cell, with the atoms held. Those are the states that were stable in r²SCAN or might become so, and the hybrid hasn't tested any other charge. The valence-band top is the perfect cell's highest level, moved by r²SCAN's step from its k-point to the true top, and the gap of 6.0 eV is HSE06's by our DFT code.", "The remaining notes are on the crystal's structure and ground state.", "The gap in r²SCAN is typically 20 to 30% too narrow, by our tests."], "caution": "Some of these results are doubtful; see the notes after them.", "values": {"host_band_gap_eV": 5.95, "stable_charges": [2, 1, 0, -1], "transition_levels": [{"charges": "+2/+1", "above_valence_band_eV": 2.97, "below_conduction_band_eV": 2.98}, {"charges": "+1/0", "above_valence_band_eV": 3.98, "below_conduction_band_eV": 1.97}, {"charges": "0/-1", "above_valence_band_eV": 5.78, "below_conduction_band_eV": 0.17}]}, "structure": {"cell": {"a": 9.266, "c": 10.786}, "sites": [["Lu", "18f", 0.0411, 0.2666, 0.2062], ["Sc", "3a", 0, 0, 0], ["Sc", "3b", 0, 0, 0.5], ["O", "18f", 0.0258, 0.2112, 0.4024], ["O", "18f", 0.0279, 0.1865, 0.8771]], "relaxed_in": "r²SCAN", "starting_structure": "a guess, made by putting other elements into another crystal's structure, and relaxing or resizing it with learned potentials"}, "ground_state": {"method": "r²SCAN", "program": "our DFT code", "energy_above_hull_meV_per_atom": 0, "magnetic_order": "none"}, "notes_on_the_results": {"notes": ["Charges from +2 to −4 were calculated, in a supercell of 80 atoms whose images lie 10.8 Å apart. There, at one mean-value k-point, away from Γ, VASP relaxed 19 defect structures with PBEsol, and then, with r²SCAN, the best at each charge that the defect held. A relaxation stops, often at its first step in the second functional, once it is predicted to gain under 4 meV more in the first or 8 meV in the second, and that gain is counted. One that runs out of steps may have up to 50 meV left. The size correction (after Kumagai and Oba) uses a static permittivity of 11.4 to 13.1 by axis. Of two sites it is on the one that is lowest at a charge of +2, by 0.05 eV in PBEsol. Its other charges were started only there, and on another site its levels may differ.", "As the Fermi level rises through the gap, the defect's charge goes from +2 to +1, then 0, then −1. (+2/+1) lies 2.97 eV above the valence-band top and 2.98 eV below the conduction-band bottom. (+1/0) lies 3.98 eV above the valence-band top and 1.97 eV below the conduction-band bottom. (0/−1) lies 5.78 eV above the valence-band top and 0.17 eV below the conduction-band bottom.", "Counting from the valence-band top, the study from r²SCAN's energies, in the same gap, has (+2/+1) at 2.92 eV; (+1/0) at 3.96 eV; (0/−1) at 5.61 eV; (−1/−2) at 5.90 eV.", "At a charge of +2, its nearest Sc (at first 2.13 Å away) moves about 0.25 Å outwards, and its 3 nearest Lu (at first 2.16 to 2.29 Å away) move about 0.25 Å outwards. At a charge of +1, with one unpaired electron and 69% of the atoms' spin on three Lu and one Sc, its nearest Sc (at first 2.13 Å away) moves about 0.1 Å outwards, and its 3 nearest Lu (at first 2.16 to 2.29 Å away) move about 0.1 Å outwards. At a charge of 0, its nearest Sc (at first 2.13 Å away) moves by under 0.05 Å on average, and its 3 nearest Lu (at first 2.16 to 2.29 Å away) move by under 0.05 Å on average. At a charge of −1, with one unpaired electron and 41% of the atoms' spin on one Sc, its nearest Sc (at first 2.13 Å away) moves about 0.1 Å inwards, and its 3 nearest Lu (at first 2.16 to 2.29 Å away) move about 0.05 Å inwards.", "In r²SCAN another spin lay about as low at a charge of −2. The hybrid wasn't run with that spin, so such a charge may be more stable than it seems here.", "In the study in r²SCAN, the last electron at a charge of −1 is bound hardly more deeply, if at all, than one that traps itself in the perfect crystal, which gains 0.33 eV with its self-interaction avoided. So it may belong or pass to the host, and that charge may not be stable. HSE06 often makes so wide a gap too narrow, by a few tenths of an eV or, in the widest, by over 2 eV, so levels may lie further from one edge or both than is given, and one just inside the true gap may be missed."]}, "run_times": {"this_property": ["Our DFT code, r²SCAN single point (20 atoms, 54 k-points): 12 s on 4 vCPUs (AMD EPYC).", "Our DFT code, HSE06 single point (20 atoms, 3×3×3 k-mesh): 44 s on 16 vCPUs (AMD EPYC).", "Our DFT code, r²SCAN single point with band energies (20 atoms, 81 k-points, bands at 4 k-points): 15 s on 4 vCPUs (AMD EPYC).", "Our DFT code, r²SCAN DFPT Γ-point phonons, permittivity and Born charges with their ground state (20 atoms, 54 k-points, further k-points of its own for the field's response): 61 s on 16 vCPUs (AMD EPYC).", "pydefect, finite-size charge corrections, 29 runs: 2 to 3 s each on 4 vCPUs, summing to 63 s.", "Its runs, timed or not, include those on the perfect crystal, and the semilocal search for the defect's structures."]}}